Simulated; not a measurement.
{"formula": "CaV4O6", "space_group": "P2_1/m", "property": "band gap and magnetic moments under pressure", "method": {"name": "r²SCAN+U (U = 1 eV on V), from cells of slightly less and more volume with the shape and atoms relaxed, at 0 K", "program": "dft", "known_error": "In our tests of r²SCAN on nine mostly stiff crystals without moments, the gap's dE/d ln V was on average 1.0 eV from the measured one and its dE/dP 7 meV per GPa, though a soft crystal's error per GPa can be many times that, and those tests say nothing of a magnet's slopes."}, "notes": ["The remaining notes are on the crystal's structure and ground state.", "In our tests on oxides, the gap in r²SCAN with a U missed measured ones by 0.5 eV on average, and was about as often too wide as too narrow.", "r²SCAN+U can choose the wrong magnetic order, or give one to a crystal that really has none.", "With a U, an order of the d orbitals can distort a crystal far more than it really does."], "structure": {"cell": {"a": 3.039, "b": 15.339, "c": 5.14, "beta": 106.02}, "sites": [["Ca", "2e", 0.1485, 0.25, 0.3141], ["V", "4f", 0.0978, 0.6344, 0.1856], ["V", "4f", 0.3774, 0.5425, 0.7165], ["O", "2a", 0, 0, 0], ["O", "2e", 0.8133, 0.25, 0.6637], ["O", "4f", 0.2633, 0.0825, 0.5481], ["O", "4f", 0.4629, 0.6551, 0.9112]], "relaxed_in": "r²SCAN+U (U = 1 eV on V)", "starting_structure": "a calculated one from the Materials Project"}, "values": {"gap_slope_with_pressure_meV_per_GPa": -11.9, "gap_slope_with_log_volume_eV": 2.07, "least_direct_gap_slope_with_log_volume_eV": 1.38, "log_moment_slope_with_log_volume": 0.32, "hydrostatic_bulk_modulus_GPa": 174}, "ground_state": {"method": "r²SCAN+U", "program": "dft", "energy_above_hull_meV_per_atom": 17, "band_gap_eV": 0.11, "magnetic_order": "antiferromagnetic"}, "notes_on_the_results": {"notes": ["With 1% less and more volume (steps of 0.01 in ln V), and the shape and atoms relaxed, in the same magnetic order, the pressure changes by +1.78 and −1.71 GPa, which is a bulk modulus of 174 GPa. Each 1% of volume changes a by 0.29%, b by 0.38% and c by 0.32%, and the angles too.", "The r²SCAN+U gap changes by −21 meV when squeezed and by +20 meV when stretched, so dE/d ln V is 2.07 eV and dE/dP is −11.9 meV per GPa.", "The least direct gap changes by −14 meV when squeezed and by +13 meV when stretched, so its dE/d ln V is 1.38 eV and its dE/dP is −7.9 meV per GPa.", "The integral of the spin density's size, which is 0.89 μB per atom, changes by −0.32% when squeezed and by +0.32% when stretched, so d ln m/d ln V is 0.32.", "The remaining notes are on the crystal's structure and ground state.", "The crystal's relaxation began in space group Cmcm with 22 atoms in the primitive cell, and didn't keep that symmetry."]}, "run_times": {"this_property": ["r²SCAN+U relaxation in a fixed cell, 7 runs (44 atoms, 84 k-points, spin-polarised): from 43 s (1 step) to 2.2 min (6 steps) on 16 vCPUs (AMD EPYC), summing to 11 min.", "r²SCAN+U single point with band energies, 3 runs (44 atoms, 84 k-points, spin-polarised): from 99 s (bands at 109 k-points) to 1.8 min (bands at 127 k-points) on 16 vCPUs (AMD EPYC), summing to 5.2 min.", "Together these used 4.3 vCPU-hours."]}}